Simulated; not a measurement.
{"formula": "PdSe2I6", "space_group": "P-1", "property": "Bader charges", "method": {"name": "r²SCAN+rVV10, with Bader's analysis of the density", "program": "our DFT code", "known_error": "In our tests on over 100 crystals, our DFT code's and VASP's mean charges of an element differed by 0.01 e in the median, and by about 0.3 e at most, in perchlorates, where our DFT code's match a calculation with all the electrons."}, "notes": ["Sites are numbered by element in the order of the structure's list, and are given only where an element's atoms differ by 0.05 e or more.", "A Bader charge is not an oxidation state: in a salt it's usually smaller, and in an alloy it also counts how the atoms share the space.", "Our own script averages the atoms' charges, and gives any maximum of the density on a bond between two like atoms of a non-metal or metalloid to those atoms.", "The values leave out spin–orbit coupling."], "caution": "The crystal's structure or ground state is in some doubt; see the notes after the results.", "values": {"mean_charges_e": {"Pd": 0.2, "Se": 0.05, "I": -0.05}, "charges_of_unlike_sites_e": {"I1": 0.02, "I2": 0.0, "I3": -0.16}, "mean_basin_volumes_Å3": {"Pd": 19.8, "Se": 24.9, "I": 42.2}}, "structure": {"cell": {"a": 4.565, "b": 7.626, "c": 10.337, "alpha": 112.52, "beta": 99.87, "gamma": 93.58}, "sites": [["Pd", "1a", 0, 0, 0], ["Se", "2i", 0.3001, 0.257, 0.2188], ["I", "2i", -0.0309, 0.4495, 0.7973], ["I", "2i", 0.1799, 0.249, 0.4491], ["I", "2i", 0.3422, 0.1542, 0.8801]], "relaxed_in": "r²SCAN+rVV10", "starting_structure": "a calculated one, made by putting other elements into a structure from the Materials Project or the Crystallography Open Database and relaxing it with the learned potential PET-OMat"}, "ground_state": {"method": "r²SCAN+rVV10", "program": "our DFT code", "energy_above_hull_meV_per_atom": 29, "magnetic_order": "none"}, "notes_on_the_results": {"notes": ["The remaining notes are on the crystal's structure and ground state.", "The crystal's relaxation moved far from the starting structure.", "In our tests on compounds of Rh, Ir, Pd, Pt or Au with oxygen or a halogen, so narrow a gap in r²SCAN+rVV10 was typically 45 to 65% narrower than HSE06's, which may itself be too wide."]}, "run_times": {"this_property": ["Our DFT code, r²SCAN+rVV10 single point with Bader charges (9 atoms, 144 k-points): 32 s on 16 vCPUs (Intel Xeon)."]}}